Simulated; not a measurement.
{"reaction": "TiCpEt3 → TiCpHEt2 + C2H4", "what": "β-Hydride elimination from Et in (cyclopentadienyl)triethyltitanium, in the gas", "ligands": {"Cp": "cyclopentadienyl", "Et": "ethyl"}, "about": "Each species is calculated as one uncharged molecule in vacuum, in its lowest form found, whatever its form in a real solid, liquid or vapour. Molecules are chosen to fill series, and some have never been made.", "series": ["β-Hydride elimination from Et in MCpEt3, in the gas", "β-Hydride elimination from X in TiCpX3, in the gas", "β-Hydride elimination from Et in TiEt3Z, in the gas"], "method": {"program": "The DFT code, in Gaussian basis sets, with all electrons and scalar relativity (X2C).", "structures": "Shapes, conformers and spins were searched with the learned potential OrbMol-v2. The lowest few of each spin were then relaxed in PBE0-D3(BJ), which also gave the harmonic vibrations. That used x2c-TZVPPall on C and H, and the energies' basis on other atoms.", "energies": "Single points on those structures, each with a search for lower electronic states, in x2c-TZVPPall (quadruple zeta from K on) with added diffuse functions, and with no counterpoise correction. Open shells are unrestricted, and so is a singlet where that lowers it. Each species has the spin that is lowest in ωB97M-V, which is the main method. ωB97M(2) is a double hybrid.", "CCSD(T)": "On restricted Hartree–Fock orbitals, in x2c-TZVPPall, plus MP2's change on going to x2c-QZVPPall with added diffuse functions. Hf to Hg instead have cc-pwCVTZ-PP and cc-pwCVQZ-PP, with core potentials. The valence is correlated, with any shells just under it, and the rest is frozen. It isn't extrapolated to a complete basis.", "thermal_terms": "An ideal gas at 1 bar, of rigid rotors with PBE0-D3(BJ)'s unscaled harmonic vibrations. The entropy of modes under about 100 cm⁻¹ is damped by Grimme's formula. Only one conformer counts, so entropies and free energies of floppy molecules are rough. All the methods share these terms, and the spin–orbit shift.", "charges_and_bond_orders": "Intrinsic charges and spin populations come from the DFT code's own form of intrinsic atomic orbitals, and bond orders are Wiberg–Mayer indices in similar orbitals.", "spin_orbit_coupling": "Only degenerate radicals' first-order lowering is counted, from their PBE0 orbitals, or for a free atom from the DFT code's built-in PBE atom."}, "check_against_measurements": "This kind of step is unchecked, as the check had no such case. On 16 measured enthalpies of reductive elimination (of H2, CH4, SiH4 or a halogen, mostly from groups 13 and 14), ωB97M-V is off by a mean of 11 kJ/mol (3.7%), and passes the marks that were set beforehand.", "check_of_the_search": "Of 139 random reactions that were searched again, with 2.5 times the effort and other random starts, 0 of 263 species and 2 of 32 saddles came out over 4 kJ/mol lower. The largest fall in a barrier was 41 kJ/mol (13%). The reaction enthalpies moved by a mean of 0.1 kJ/mol (0.04%). That leaves out 1 whose repeat hadn't ended.", "products_less_reactants": {"enthalpy_at_298_K_kJ_per_mol": {"ωB97M-V": 120.4, "PBE0-D3(BJ)": 130.9, "r²SCAN-D4": 123.0, "ωB97M(2)": 116.2, "CCSD(T)": 115.3}, "agreement": "The 5 values agree on its sign. They span 16 kJ/mol, or 13% of ωB97M-V's.", "its_parts_kJ_per_mol": {"ωB97M-V electronic energy": 135.9, "spin–orbit shift": 0.0, "PBE0-D3(BJ) zero-point energy": -15.4, "heating to 298 K": -0.2}, "PBE0-D3(BJ)_entropy_at_298_K_J_per_mol_K": 143, "ωB97M-V_Gibbs_energy_at_1_bar_kJ_per_mol": {"298 K": 78, "500 K": 47, "700 K": 17}, "D3(BJ)_dispersion's_part_of_PBE0's_value_kJ_per_mol": 15.9}, "barrier": {"path": "One step, in the reactant's spin, in which a hydrogen moves from the ligand's β carbon to the centre, through a four-membered ring. No other mechanism was searched, and one may be faster.", "search": "It's the lowest found in 56 tries with the learned potential OrbMol-v2, refined in PBE0-D3(BJ). Only the potential's own saddle, which lies close by, was followed downhill to both sides.", "check_against_measurements": "This reaction counts as unchecked, as the check had too few cases like it. A check on 9 measured activation energies (of β-hydride elimination from alkyls of B, Al and Ga, and of the decay of SiH4, Si2H6 and GeH4) missed its marks, as only 5 gave a saddle in PBE0. With ωB97M-V added for such saddles, 9 of the same cases give one, and ωB97M-V is off by a mean of 10 kJ/mol (6.3%), and most on Si2H6, whose saddle lies under its products. Its changes between like molecules are 83% off, and too few are clear for a verdict.", "from_the_separate_reactants_to_the_saddle_without_tunnelling": {"enthalpy_at_298_K_kJ_per_mol": {"ωB97M-V": 126.8, "PBE0-D3(BJ)": 140.5, "r²SCAN-D4": 134.6, "ωB97M(2)": 126.0, "CCSD(T)": 123.9}, "agreement": "The 5 values agree on its sign. They span 17 kJ/mol, or 13% of ωB97M-V's.", "its_parts_kJ_per_mol": {"ωB97M-V electronic energy": 137.3, "spin–orbit shift": 0.0, "PBE0-D3(BJ) zero-point energy": -8.6, "heating to 298 K": -1.9}, "PBE0-D3(BJ)_entropy_at_298_K_J_per_mol_K": -14, "ωB97M-V_Gibbs_energy_at_1_bar_kJ_per_mol": {"298 K": 131, "500 K": 133, "700 K": 135}, "D3(BJ)_dispersion's_part_of_PBE0's_value_kJ_per_mol": -3.3}, "saddle_in_PBE0-D3(BJ)": {"imaginary_wavenumber_cm⁻¹": 84, "breaking": [{"bond": "C–H", "length_Å": 2.49, "order": 0.03}, {"bond": "Ti–C", "length_Å": 3.28, "order": 0.06}], "forming": [{"bond": "Ti–H", "length_Å": 1.722, "order": 0.77}], "moving_hydrogen's_intrinsic_charge_e": -0.31, "centre's_intrinsic_charge_e": 1.19, "atoms_Å": "Ti 0.000 0.000 0.000; C 0.235 1.946 1.297; C 0.618 0.839 2.083; C -0.522 0.037 2.298; C -1.603 0.637 1.630; C -1.136 1.813 1.008; H 0.881 2.740 0.960; H 1.614 0.630 2.441; H -0.544 -0.894 2.841; H -2.606 0.247 1.561; H -1.722 2.469 0.385; C -2.287 -2.109 -0.679; C -1.843 -2.678 0.435; H -1.371 0.180 -1.027; H -3.116 -1.414 -0.679; H -1.860 -2.342 -1.647; H -2.292 -2.466 1.398; H -1.027 -3.388 0.426; C 1.106 -0.069 -2.279; C 1.210 1.073 -1.290; H 2.048 -0.596 -2.429; H 0.393 -0.865 -1.948; H 0.696 0.236 -3.242; H 2.224 1.262 -0.939; H 0.760 2.000 -1.641; C 1.448 -2.433 1.697; C 1.217 -1.710 0.384; H 2.227 -3.200 1.626; H 1.755 -1.748 2.491; H 0.542 -2.935 2.048; H 0.991 -2.436 -0.408; H 2.159 -1.226 0.069"}}, "rates": {"method": "Transition-state theory for this one path, with no tunnelling or recrossing. It's capped where the step or its reverse would outrun the collisions of hard spheres 5 Å across. It's the forward rate alone, in the high-pressure limit, so a small molecule at a reactor's pressure can be far slower, and a surface far faster. The rates aren't checked against measurements, and an error of 10 kJ/mol changes one 8-fold at 300 °C. The methods share their entropies, whose error can be tenfold too, and isn't in the spread.", "200 °C": {"log10_of_the_rate_per_s": {"ωB97M-V": -1.7, "PBE0-D3(BJ)": -3.2, "r²SCAN-D4": -2.5, "ωB97M(2)": -1.6, "CCSD(T)": -1.4}, "spread_across_methods_in_powers_of_ten": 1.8, "in_ωB97M-V": {"set_by": "the saddle", "ΔH_kJ_per_mol": 126, "log10_of_the_prefactor_of_exp(−ΔH/RT)_per_s": 12.3}}, "300 °C": {"log10_of_the_rate_per_s": {"ωB97M-V": 0.9, "PBE0-D3(BJ)": -0.4, "r²SCAN-D4": 0.2, "ωB97M(2)": 1.0, "CCSD(T)": 1.1}, "spread_across_methods_in_powers_of_ten": 1.5, "in_ωB97M-V": {"set_by": "the saddle", "ΔH_kJ_per_mol": 126, "log10_of_the_prefactor_of_exp(−ΔH/RT)_per_s": 12.4}}, "400 °C": {"log10_of_the_rate_per_s": {"ωB97M-V": 2.7, "PBE0-D3(BJ)": 1.6, "r²SCAN-D4": 2.1, "ωB97M(2)": 2.8, "CCSD(T)": 2.9}, "spread_across_methods_in_powers_of_ten": 1.3, "in_ωB97M-V": {"set_by": "the saddle", "ΔH_kJ_per_mol": 126, "log10_of_the_prefactor_of_exp(−ΔH/RT)_per_s": 12.4}}}, "species": [{"species": "TiCpEt3", "name": "(cyclopentadienyl)triethyltitanium", "formula": "C11H20Ti", "spin": "singlet", "starts_relaxed": {"by the learned potential": 32, "by DFT, until clearly higher": 2}, "in_PBE0-D3(BJ)": {"bonds_to_the_centre": [{"ligand": "Cp", "count": 1, "binds": "by 5 of its 5 possible donor atoms", "distances_Å": {"Ti–C": [2.366, 2.367, 2.369, 2.371, 2.372]}, "sum_of_those_bonds'_orders": 1.14, "ligand's_intrinsic_charge_e": -0.31}, {"ligand": "Et", "count": 2, "distances_Å": {"Ti–C": 2.081}, "bond_order": 0.83, "relaxed_force_constant_N_per_m": 164, "ligand's_intrinsic_charge_e": -0.34}, {"ligand": "Et", "count": 1, "distances_Å": {"Ti–C": 2.094}, "bond_order": 0.81, "relaxed_force_constant_N_per_m": 169, "ligand's_intrinsic_charge_e": -0.35}], "angles_degrees": {"C–Ti–C": [103, 104, 105], "C–Ti–Cp": [114, 115]}, "centre's_charge_e": {"intrinsic": 1.35, "Bader": 1.88}, "dipole_moment_D": 0.48, "highest_filled_level_eV": -6.73, "orbital_gap_eV": 5.59, "zero_point_energy_kJ_per_mol": 723.7, "entropy_at_298_K_J_per_mol_K": 532, "strongest_harmonic_infrared_bands_[cm⁻¹,km/mol]": [[444, 70], [829, 155], [3021, 188], [3078, 86], [3101, 95]], "atoms_Å": "Ti 0.000 0.000 0.000; C -0.152 -0.990 -2.150; C -1.465 -0.734 -1.711; C -1.715 -1.532 -0.577; C -0.551 -2.279 -0.313; C 0.415 -1.946 -1.283; H 0.340 -0.515 -2.984; H -2.146 -0.015 -2.141; H -2.627 -1.550 -0.003; H -0.405 -2.953 0.518; H 1.421 -2.332 -1.331; C 1.998 -1.767 1.796; C 1.721 -0.465 1.072; H 2.108 -2.596 1.093; H 1.183 -2.031 2.475; H 2.913 -1.733 2.396; H 1.672 0.374 1.789; H 2.536 -0.216 0.377; C -1.616 -0.275 2.638; C -1.367 0.641 1.451; H -0.681 -0.592 3.107; H -2.145 -1.185 2.340; H -2.216 0.202 3.420; H -2.306 0.958 0.984; H -0.861 1.562 1.783; C -0.473 2.519 -1.827; C 0.545 1.745 -1.009; H -0.730 1.986 -2.746; H -0.112 3.510 -2.122; H -1.405 2.673 -1.275; H 0.859 2.334 -0.129; H 1.456 1.552 -1.586"}}, {"species": "TiCpHEt2", "name": "(cyclopentadienyl)diethylhydridotitanium", "formula": "C9H16Ti", "spin": "singlet", "starts_relaxed": {"by the learned potential": 32, "by DFT, until clearly higher": 3}, "in_PBE0-D3(BJ)": {"bonds_to_the_centre": [{"ligand": "Cp", "count": 1, "binds": "by 5 of its 5 possible donor atoms", "distances_Å": {"Ti–C": [2.341, 2.344, 2.344, 2.354, 2.367]}, "sum_of_those_bonds'_orders": 1.21, "ligand's_intrinsic_charge_e": -0.28}, {"ligand": "H", "count": 1, "distances_Å": {"Ti–H": 1.724}, "bond_order": 0.79, "relaxed_force_constant_N_per_m": 153, "ligand's_intrinsic_charge_e": -0.31}, {"ligand": "Et", "count": 1, "distances_Å": {"Ti–C": 2.079}, "bond_order": 0.81, "relaxed_force_constant_N_per_m": 186, "ligand's_intrinsic_charge_e": -0.27}, {"ligand": "Et", "count": 1, "distances_Å": {"Ti–C": 2.047}, "bond_order": 0.89, "relaxed_force_constant_N_per_m": 153, "ligand's_intrinsic_charge_e": -0.3}], "angles_degrees": {"C–Ti–C": [105], "C–Ti–Cp": [113, 114], "C–Ti–H": [104, 116], "Cp–Ti–H": [105]}, "centre's_charge_e": {"intrinsic": 1.15, "Bader": 1.8}, "dipole_moment_D": 1.04, "highest_filled_level_eV": -6.68, "orbital_gap_eV": 5.55, "zero_point_energy_kJ_per_mol": 574.1, "entropy_at_298_K_J_per_mol_K": 456, "strongest_harmonic_infrared_bands_[cm⁻¹,km/mol]": [[593, 69], [837, 177], [1642, 284], [3023, 79], [3081, 50]], "atoms_Å": "Ti 0.000 0.000 0.000; C 1.017 1.883 0.950; C 0.945 0.894 1.949; C -0.417 0.650 2.224; C -1.190 1.490 1.401; C -0.304 2.244 0.606; H 1.917 2.283 0.513; H 1.781 0.392 2.410; H -0.801 -0.083 2.916; H -2.266 1.529 1.365; H -0.587 2.950 -0.160; H -1.670 -0.261 -0.340; C 0.399 -0.605 -2.376; C 1.197 0.443 -1.641; H 0.965 -1.508 -2.604; H -0.496 -0.971 -1.786; H -0.080 -0.239 -3.285; H 2.250 0.203 -1.512; H 1.090 1.447 -2.047; C 1.255 -2.348 1.949; C 0.675 -1.815 0.664; H 1.251 -3.442 1.998; H 2.294 -2.029 2.065; H 0.706 -1.987 2.821; H -0.382 -2.151 0.522; H 1.226 -2.189 -0.211"}}, {"species": "C2H4", "name": "ethylene", "formula": "C2H4", "smiles": "C=C", "spin": "singlet"}], "run_times": ["search over shapes, conformers and spins, with the learned potential OrbMol-v2, 3 runs (6 to 32 atoms): 14 to 289 s each on 4 vCPUs (AMD EPYC).", "PBE0-D3(BJ) relaxations and vibrations, in the DFT code, 2 runs (26 to 32 atoms): 346 to 484 s each on 16 vCPUs (Intel Xeon).", "single points in four functionals, with PBE0's charges and bond orders, in the DFT code, 3 runs (26 to 32 atoms): 137 to 245 s each on 16 vCPUs (AMD EPYC).", "PBE0-D3(BJ) relaxations and vibrations, in the DFT code (6 atoms): 10 s on 4 vCPUs (AMD EPYC).", "single points in four functionals, with PBE0's charges and bond orders, in the DFT code (6 atoms): 17 s on 4 vCPUs (AMD EPYC).", "CCSD(T) in a triple-zeta basis, and MP2 in a quadruple-zeta one, in the DFT code, 3 runs (26 to 32 atoms): 33 to 82 s each on one H200.", "CCSD(T) in a triple-zeta basis, and MP2 in a quadruple-zeta one, in the DFT code (6 atoms): 5 s on 4 vCPUs (AMD EPYC).", "search for the saddle point, with the learned potential OrbMol-v2 (32 atoms): 3,459 s on 4 vCPUs (AMD EPYC).", "PBE0-D3(BJ) saddle search and vibrations, in the DFT code (32 atoms): 253 s on 16 vCPUs (AMD EPYC)."]}